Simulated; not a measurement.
{"material": "amorphous Sn₄₁In₂₉Ga₂₃Zr₇ oxide", "family": "amorphous oxide semiconductors", "design": {"base": "Sn", "second": "In", "second_percent": 29, "third": "Zr", "third_percent": 7, "fourth": "Ga", "fourth_percent": 23}, "nominal_atomic_percent": {"Ga": 8.39, "In": 10.58, "O": 63.5, "Sn": 14.96, "Zr": 2.55}, "method": "The learned potential PET-MAD-S 1.6 cooled 6 melts of about 100 atoms (starting temperature 3500 to 3900 K) at 77 to 250 K/ps, with its pressure corrected to DFT's, to 45% of their starting temperature, and then to 300 K in a few ps. r²SCAN+rVV10 then relaxed each glass's atoms and volume at 0 K. Springs kept the hot anions from pairing. So fast a quench leaves more disorder than a real glass has, and the composition may really crystallise or unmix. VASP then calculated the cells in r²SCAN+rVV10 at one k-point, without spin. A cell counts as relaxed if no force is over 0.15 eV/Å. A learned potential proposes how the ions follow a strain or a field, and directions in which it slides are pinned. That can leave one cell's modulus a fifth too high. The moduli are Voigt's averages, an upper bound. Neighbours are counted within 1.32 times the cation's usual distance to its three nearest anions, and their means are over the cations. The mean bond length averages each kind of bond's median. The formation energy is from the elements' crystals and molecules, whose runs had their own cutoff and k-meshes, with no correction. The electrons' responses are plain r²SCAN's. ε∞ is from our DFT code, by perturbation theory on a 3×3×3 mesh, with the cells as VASP had relaxed them. The ions' part of κ is VASP's, with Born charges from a finite field at one k-point. The spectrum is VASP's, of independent electrons on a 3×3×3 mesh, with the empty bands raised by HSE06's shift. Tauc's line is fitted where α is 30,000 to 200,000 per cm, and no gap is given where it ends well below the cells' lowest transitions. The index is at 633 nm, from our DFT code's ε∞, with that spectrum's dispersion.", "check_against_measurements": {"summary": "Against measurements on dense films and bulk glasses of oxides and oxynitrides, this method's mean error, and its root-mean-square error in a change, were: density 1% low and 5% (45 cases); Young's modulus 18% low and 21% (29 cases); index 1% high and 3% (34 cases); dielectric constant κ 3% low and 37% (76 cases); Tauc gap 13% low and 23% (31 cases, and 1 with no value). Over amorphous materials of all sorts, they were 1% high and 2% for 50 bond lengths, and 1% high and 13% for 53 coordination numbers. No formation energy or thermal conductivity was compared. Those cases had ε∞ from VASP's finite field at one k-point, so the index and κ with our DFT code's ε∞ haven't been compared with measurements.", "properties": {"density": {"bar": "met", "least_change_taken_as_resolved": "12%"}, "Young's modulus": {"bar": "missed, with an error in a change of 21% (23% among films), against a bar of 11% and 64% for predicting no change", "least_change_taken_as_resolved": "26%"}, "refractive index": {"bar": "missed, with an error in a change of 4.1% among films, against a bar of 3.5% and 19% for predicting no change", "least_change_taken_as_resolved": "7%"}, "dielectric constant κ": {"bar": "missed, with an error in a change of 37% (45% among films), against a bar of 15% and 90% for predicting no change", "least_change_taken_as_resolved": "57%"}, "mean bond length": {"bar": "missed, with an error in a change of 2.7% among films, against a bar of 2% and 22% for predicting no change", "least_change_taken_as_resolved": "4%"}, "mean coordination number": {"bar": "missed, with an error in a change of 13% (15% among films), against a bar of 10% and 69% for predicting no change", "least_change_taken_as_resolved": "17%"}}}, "density_g_per_cm3": {"mean": 6.34, "standard_error": 0.077, "cells": 6}, "youngs_modulus_gpa": {"mean": 122.012, "standard_error": 7.576, "cells": 6}, "refractive_index": {"mean": 2.108, "standard_error": 0.02, "cells": 4}, "static_dielectric_constant": {"mean": 15.157, "standard_error": 0.557, "cells": 4}, "mean_coordination": {"mean": 5.539, "standard_error": 0.039, "cells": 6}, "mean_bond_length_angstrom": {"mean": 2.066, "standard_error": 0.003, "cells": 6}, "formation_energy_ev_per_atom": {"mean": -1.954, "standard_error": 0.018, "cells": 6}, "reuss_lower_bound_on_youngs_modulus_gpa": 113.636, "neighbours": {"Ga": {"O": {"number": 4.529, "median_distance_angstrom": 1.892}}, "In": {"O": {"number": 5.778, "median_distance_angstrom": 2.16}}, "O": {"Ga": {"number": 0.606, "median_distance_angstrom": 1.892}, "In": {"number": 0.955, "median_distance_angstrom": 2.16}, "Sn": {"number": 1.36, "median_distance_angstrom": 2.06}, "Zr": {"number": 0.262, "median_distance_angstrom": 2.163}}, "Sn": {"O": {"number": 5.756, "median_distance_angstrom": 2.06}}, "Zr": {"O": {"number": 6.667, "median_distance_angstrom": 2.163}}}, "notes_on_the_results": {"remarks": ["1 of the 6 melts showed Bragg peaks at first, and ended amorphous only when cooled again, faster.", "HSE06's highest filled and lowest empty levels at Γ, which may be a defect's, lie 2.79, 2.64, 2.67, 2.68 eV apart in the cells. It puts the six levels on each side of the gap 1.13 eV further apart, on average, than r²SCAN does.", "No Tauc gap is given, since the fitted line ends below the cells' lowest transitions.", "The cells' own indices are 2.069, 2.095, 2.161, 2.106, and those cells' mean density is 6.404 g/cm³."]}, "run_times": ["r²SCAN response to a field in our DFT code, 4 runs (99 to 101 atoms): 26 to 35 s each on one H100."]}